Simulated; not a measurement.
{"formula": "HfNb2Mo3", "space_group": "P4/mmm", "property": "electric field gradients and quadrupole couplings", "method": {"name": "r²SCAN", "program": "dft", "known_error": "In our tests on 74 crystals, 83 quadrupole couplings of various elements lay typically 10% from the measured ones, and within 25% four times in five, though small ones can be far off."}, "notes": ["Spin–orbit coupling is left out, which can move the gradients at and beside Hf. In our tests it moved some heavy elements' by next to nothing, and Bi's in Bi₂Se₃ by over half."], "caution": "Some of these results are doubtful; see the notes after them.", "values": {"sites": null}, "structure": {"cell": {"a": 3.236, "c": 9.82}, "sites": [["Hf", "1a", 0, 0, 0], ["Nb", "2g", 0, 0, 0.3351], ["Mo", "1d", 0.5, 0.5, 0.5], ["Mo", "2h", 0.5, 0.5, 0.1772]], "relaxed_in": "r²SCAN", "starting_structure": "a calculated one from the Alexandria database"}, "ground_state": {"method": "r²SCAN", "program": "dft", "energy_above_hull_meV_per_atom": 66, "magnetic_order": "none"}, "notes_on_the_results": {"notes": ["The gradients are for atoms at rest. Vzz is the tensor's principal value of largest size, in 10²¹ V/m², and η its asymmetry. C_Q is the size of eQVzz/h, for ⁹³Nb, which has spin 9/2 and Q = −320 mb (Stone, IAEA, INDC(NDS)-0833, 2021). A site's number counts its element's sites in the structure's order. None is given as a value, since a gradient at Nb didn't settle.", "The gradient at Nb didn't settle, since its Vzz of about −0.07 changes by 0.08 on a coarser mesh of k-points.", "Vzz at other sites: Hf −1.48, Mo1 −1.60, Mo2 +1.50. Vzz at Hf is unsure, since it changes much with the k-points.", "At another element's site that isn't called unsure, a coarser mesh of k-points may change the gradient by up to a quarter, or by 0.04 × 10²¹ V/m² where it is small."]}, "run_times": {"this_property": ["r²SCAN single point with electric field gradients (6 atoms, 3,888 k-points): 17 s on 16 vCPUs (Intel Xeon).", "r²SCAN single point with electric field gradients (6 atoms, 1,800 k-points): 32 s on 4 vCPUs (Intel Xeon).", "Together these used 6.7 vCPU-minutes."]}}